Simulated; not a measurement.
{"formula": "Ba3BiRu2O9", "space_group": "C2/c", "property": "Mössbauer parameters", "of": {"nucleus": "99Ru"}, "method": {"name": "r²SCAN", "program": "dft", "known_error": "In our tests its isomer shifts missed 11 measured ones by 0.06 mm/s on average, of a range of 1.9."}, "notes": ["The parameters are for atoms at rest. Velocities are for the γ ray of 89.4 keV. The coupling is eQVzz, for the excited level's tabulated quadrupole moment Q of +231 mb (Stone, IAEA, INDC(NDS)-0833, 2021).", "The hyperfine field rests on the calculated magnetic order, leaves out its orbital and dipolar parts, which can be as large, and isn't given as a value. In our tests on two oxides, with parallel spins, it was 0.9 and 2.9 times the measured one.", "The isomer shift is against Ru metal, from the density at the nucleus by a straight line that is fitted to the measured shifts of 11 sites. Four of those are complex ions, which we calculated in salts of our own choice. We haven't compared this nucleus's calculated couplings with measured ones.", "Spin–orbit coupling is left out, which can move the gradients at and beside Bi. In our tests it moved some heavy elements' by next to nothing, and Bi's in Bi₂Se₃ by over half.", "The gradients are those of the magnetic state, whose order, uneven filling of the orbitals or slight distortion can give a site a gradient or an asymmetry that the structure's symmetry forbids.", "The gradient at Ru depends on how its open d shell is filled, which spin–orbit coupling, left out here, can change. In our tests on four salts of Fe with nearly degenerate d orbitals, the splittings were mostly 1.6 to 3 times too large.", "The remaining notes are on the crystal's structure and ground state.", "The ground state's band edges weren't searched for again with spin–orbit coupling, so its gap with that may be too wide. The ground state's two gaps alone don't show whether spin–orbit coupling has inverted the bands.", "The magnetic orders were compared without spin–orbit coupling, which is strong on Ru, and can change which is lowest.", "r²SCAN can choose the wrong magnetic order, or give one to a crystal that really has none."], "caution": "The crystal's structure or ground state is in some doubt; see the notes after the results.", "values": {"sites": {"Ru": {"isomer_shift_mm_per_s": -0.12, "quadrupole_coupling_mm_per_s": -0.75, "Vzz_1e21_V_per_m2": -9.69, "asymmetry": 0.11, "Vzz_axis": "at 55° to its shortest bond (to O)", "contact_hyperfine_field_T": null}}}, "structure": {"cell": {"a": 5.962, "b": 10.307, "c": 14.76, "beta": 90.95}, "sites": [["Ba", "4e", 0, 0.002, 0.25], ["Ba", "8f", 0.0045, 0.334, 0.6016], ["Bi", "4a", 0, 0, 0], ["Ru", "8f", 0.0106, 0.3332, 0.1635], ["O", "4e", 0, 0.4891, 0.25], ["O", "8f", 0.0276, 0.1742, 0.0945], ["O", "8f", 0.2079, 0.4101, 0.4188], ["O", "8f", 0.2323, 0.2569, 0.2572], ["O", "8f", 0.2393, 0.0903, 0.8993]], "relaxed_in": "r²SCAN", "starting_structure": "a measured one from the Crystallography Open Database"}, "ground_state": {"method": "r²SCAN", "program": "dft", "energy_above_hull_meV_per_atom": 6, "magnetic_order": "antiferromagnetic"}, "notes_on_the_results": {"notes": ["At Ru the calculation gives a contact hyperfine field of size 43.2 T.", "By Löwdin's projections, Ru's d orbitals hold 6.11 electrons, and dxy + dx²−y² − (dxz + dyz)/2 − dz² is −0.25, with z along the axis of Vzz. These counts move charge from anions to cations, so they compare only between sites with like neighbours, and to about 0.03 electron. A positive imbalance makes Vzz more positive, but uneven p orbitals, which aren't counted, often outweigh it.", "The remaining notes are on the crystal's structure and ground state.", "Without a U, the gap in r²SCAN of a compound with moments on an open d shell can be several times too narrow."]}, "run_times": {"this_property": ["r²SCAN single point with electric field gradients (30 atoms, 96 k-points, spin-polarised): 73 s on 16 vCPUs (AMD EPYC).", "r²SCAN single point (30 atoms, 96 k-points, spin-polarised): 91 s on 16 vCPUs (AMD EPYC).", "Together these used 44 vCPU-minutes."]}}